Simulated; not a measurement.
{"formula": "Nb6RhSn", "space_group": "Pm-3", "property": "relaxed structure and formation energy", "method": {"name": "r²SCAN", "program": "dft", "known_error": "On alloys and other crystals with few anions or none in our tests, it missed measured formation enthalpies by 0.05 eV per atom and volumes by 1.5% on average. Its competing phases and elements may have used any of our builds. Put on one zero, their energies agreed within 0.13 meV per atom in nine of ten, but about one magnetic run in fifty ended in another state."}, "notes": ["A learned potential took the relaxation's first steps, and DFT finished it. No distortion of lower symmetry was looked for, except any that an order of spins or orbitals brings, so the crystal may be unstable against one.", "The values with spin–orbit coupling rest on a further run, with no atom moved. All the others leave it out.", "The hull is built from a list of measured and predicted phases of these elements, in the same method. Most of those were relaxed by a learned potential and then loosely by DFT, which in a few left the potential's cell as it was.", "In our tests the cohesive energies of 22 transition metals missed by 0.4 eV per atom on average, and a compound carries its elements' errors in proportion.", "The states at the Fermi level are averaged over about 0.1 eV.", "The formation energy is relative to bcc Nb, fcc Rh and grey Sn.", "Our list of phases has no other structure of this formula, so none was compared.", "r²SCAN puts grey tin, the reference for Sn, about 0.1 eV per atom too far below white tin, the metal (against the real difference in Mehl et al., arXiv:2010.07168). So a metal's formation energy can be about 0.1 eV too high for each Sn atom, as our fit to measured intermetallics also finds, with a wide scatter. That changes its energy above the hull only where elemental Sn is a competing phase."], "values": {"formation_energy_eV_per_atom": -0.219, "energy_above_hull_meV_per_atom": 52, "cohesive_energy_eV_per_atom": 6.13, "band_gap_eV": 0.0, "states_at_fermi_level_per_eV_per_atom": 1.42, "unenhanced_sommerfeld_coefficient_mJ_per_K2_per_mol_of_atoms": 3.34, "density_g_per_cm3": 9.08, "volume_Å3_per_atom": 17.81, "magnetic_order": "none", "formation_energy_with_spin_orbit_eV_per_atom": -0.221, "band_gap_with_spin_orbit_eV": 0.0, "states_at_fermi_level_with_spin_orbit_per_eV_per_atom": 1.37, "dimensions_of_bonding": 3, "is_polar": false, "nearest_neighbours_Å": {"Nb–Nb": 2.53, "Nb–Rh": 2.9, "Nb–Sn": 2.94}, "neighbours": {"Nb": "10 Nb (1 at 2.53, 1 at 2.69 and 8 at 3.20 Å), 2 Rh at 2.90 Å and 2 Sn at 2.94 Å", "Rh": "12 Nb at 2.90 Å [distorted icosahedron]", "Sn": "12 Nb at 2.94 Å [icosahedron]"}, "lowest_mixture_of_other_formulas": [{"formula": "Nb3Rh", "space_group": "Pm-3n", "share_of_atoms": 0.5, "formation_energy_eV_per_atom": -0.315, "structure_is_from": "the Materials Project"}, {"formula": "Nb3Sn", "space_group": "Pm-3n", "share_of_atoms": 0.5, "formation_energy_eV_per_atom": -0.226, "structure_is_from": "the Materials Project"}], "energy_above_that_mixture_meV_per_atom": 52}, "structure": {"cell": {"a": 5.223}, "sites": [["Nb", "6f", 0.2421, 0, 0.5], ["Rh", "1a", 0, 0, 0], ["Sn", "1b", 0.5, 0.5, 0.5]], "relaxed_in": "r²SCAN", "before_relaxation": {"source": "a calculated one from the Open Quantum Materials Database", "space_group": "Pm-3", "cell": {"a": 5.247}, "sites": [["Nb", "6f", 0.2438, 0, 0.5], ["Rh", "1a", 0, 0, 0], ["Sn", "1b", 0.5, 0.5, 0.5]]}}, "notes_on_the_results": {"notes": ["No lower state came from starting with parallel or opposed spins."]}, "run_times": {"relaxation_and_ground_state": ["The learned potential PET-MAD, first guess at the structure, which DFT may not use (8 atoms): 15 s on 4 vCPUs (Intel Xeon).", "r²SCAN single point, 9 runs (8 atoms): from 6 s (54 k-points, spin-polarised) to 36 s (432 k-points, spin-polarised, light settings) on 4 vCPUs (AMD EPYC), summing to 2.4 min.", "r²SCAN single point, 5 runs (spin-polarised, light settings): from 9 s (16 atoms, 6×6×6 k-mesh) to 20 s (16 atoms, 216 k-points) on 16 vCPUs (AMD EPYC), summing to 78 s.", "r²SCAN relaxation (8 atoms, 250 k-points, 5 steps): 11 s on 4 vCPUs (AMD EPYC).", "r²SCAN single point with band energies (8 atoms, 432 k-points, bands at 100 k-points): 18 s on 4 vCPUs (AMD EPYC).", "r²SCAN single point with density of states (8 atoms, 128 k-points, 1,024-point k-mesh for the density of states): 7 s on 4 vCPUs (AMD EPYC).", "r²SCAN+SOC single point with density of states (8 atoms, 128 k-points, 1,024-point k-mesh for the density of states): 13 s on 16 vCPUs (AMD EPYC).", "Together these used 37 vCPU-minutes."]}}